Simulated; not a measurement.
{"formula": "K2Ni2CoO6", "space_group": "C2/m", "property": "refractive index and optical absorption", "method": {"name": "r²SCAN+U by independent particles, moved to HSE06's gap, without excitons, local fields, phonons or spin–orbit coupling", "program": "dft", "known_error": "We have no test on magnets, and in our tests on 54 other crystals with direct gaps over 1.2 eV, it missed the refractive index measured below the gap by 3% on average."}, "notes": ["The onsets share the error of HSE06's gap. In our tests on 44 magnetic insulators of 3d metals, HSE06 missed the measured gap, mostly an edge of absorption, by 0.7 eV on average, and was usually too wide.", "The remaining notes are on the crystal's structure and ground state.", "In our tests on oxides, the gap in r²SCAN with a U missed measured ones by 0.5 eV on average, and was about as often too wide as too narrow.", "r²SCAN+U can choose the wrong magnetic order, or give one to a crystal that really has none."], "caution": "Some of these results are doubtful; see the notes after them.", "values": {"refractive_index_at_long_wavelengths": 2.28, "electronic_permittivity": 5.22, "refractive_index_at_589_nm": 2.52, "refractive_index_at_589_nm_by_polarisation": {"along c": 2.07, "perpendicular to the bc plane": 2.56, "along b": 2.87}, "birefringence_at_long_wavelengths": 0.554, "birefringence_at_589_nm": 0.799, "abbe_number": null, "onset_of_direct_absorption_at_1_per_μm_eV": 2.25, "onset_above_band_gap_eV": 0.07, "onset_of_direct_absorption_at_10_per_μm_eV": 2.77, "direct_absorption_at_589_nm_per_μm": 0, "efficiency_of_an_ideal_solar_cell_0.5_μm_thick_by_direct_absorption_percent": 16.7}, "structure": {"cell": {"a": 5.207, "b": 8.456, "c": 6.361, "beta": 107.55}, "sites": [["K", "4g", 0, 0.1737, 0], ["Ni", "4h", 0, 0.3331, 0.5], ["Co", "2c", 0, 0, 0.5], ["O", "4i", 0.2716, 0, 0.345], ["O", "8j", 0.2049, 0.164, 0.6643]], "relaxed_in": "r²SCAN+U (U = 2.4 eV on Ni and 2.3 eV on Co)", "starting_structure": "a guess, made by putting other elements into a known structure and scaling its cell"}, "ground_state": {"method": "r²SCAN+U", "program": "dft", "energy_above_hull_meV_per_atom": 50, "magnetic_order": "antiferromagnetic"}, "notes_on_the_results": {"notes": ["Every transition is moved up by 1.45 eV, which makes the least direct gap 2.20 eV, as in HSE06. The band gap in HSE06 is 2.18 eV, and without phonons nothing is absorbed between the two.", "The transition across r²SCAN+U's least direct gap is forbidden or nearly so: its Kane energy 2|p|²/m is under 0.01 eV. No transition at that point up to 3.0 eV higher has a mean Kane energy of 1 eV.", "Some polarisation reaches 1 per μm at 2.23 eV, and at 2.79 eV all of them do, a spread of 0.56 eV. The first polarisation lies along b and the last nearly perpendicular to the ab plane, 90° apart.", "Up to 9 eV, the mean ε₂, smoothed by 0.1 eV, has peaks of 2.1 at 2.8 eV, 6.8 at 4.1 eV and 6.9 at 5.6 eV.", "The mean index rises by 0.1472 from 656 to 486 nm, for an Abbe number of 10.4, which doesn't count, since the crystal absorbs at or near those wavelengths.", "Sunlight (AM1.5G) offers 10.9 mA/cm² above the band gap of 2.18 eV, of which a film 500 nm thick on a mirror, with no reflection at its front, absorbs 9.7. With only the radiative loss of a perfect absorber with that gap, a film's efficiency would be 16.7%. That is as uncertain as the absorption near the edge.", "The shift exceeds the gap that it corrects, so the strength of the absorption near the edge is uncertain. Where that absorption is strong, the index is uncertain too, even at long wavelengths. In a magnet one shift for all transitions is crude, and those within an ion's own shell, which colour many such crystals, are missing."]}, "run_times": {"this_property": ["HSE06 single point with band energies (22 atoms, 36 k-points, bands at 6 k-points, spin-polarised): 1.8 min on 16 vCPUs (Intel Xeon).", "r²SCAN+U single point with independent-particle optics (22 atoms, 147 k-points, 198 bands, k·p interpolation between the k-points, spin-polarised): 2.1 min on 16 vCPUs (Intel Xeon).", "r²SCAN+U single point with independent-particle optics (22 atoms, 147 k-points, 1 k-point for the optics, 58 empty bands, spin-polarised): 41 s on 16 vCPUs (AMD EPYC).", "Together these used 74 vCPU-minutes."]}}